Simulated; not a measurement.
{"formula": "NbN", "space_group": "Fm-3m", "property": "the elastic constants, and the bulk, shear and Young's moduli, in a hybrid", "method": {"name": "small strains in a hybrid, starting from the crystal as relaxed in r²SCANh", "program": "dft", "run_in": "r²SCANh", "as_run": ["The DFT code strained the relaxed crystal in r²SCANh. Its stresses are corrected for a coarse k-mesh by runs of r²SCAN. r²SCAN has next to no gap there, so that correction is rough. With unscreened exchange a metal's shear constants may be further off."], "in_general": "The crystal is strained slightly along each independent direction, in the hybrid that relaxed it and its own magnetic order. Each cell's atoms are relaxed on a coarse k-mesh, and r²SCAN's change of stress on a fine one corrects for that, except in a magnetic or correlated insulator, or where a strain nearly closes r²SCAN's gap. The moduli are Hill's means at 0 K. The DFT code relaxes the crystal and each strained cell's atoms, and gives the stresses. Our own scripts combine them and fit the constants."}, "caution": "Some of these results are doubtful; see the notes after them.", "structure": {"cell": {"a": 4.398}, "sites": [["Nb", "4a", 0, 0, 0], ["N", "4b", 0.5, 0.5, 0.5]], "relaxed_in": "r²SCANh", "starting_structure": "a measured one from the Crystallography Open Database"}, "values": {"bulk_modulus_in_GPa": 337, "shear_modulus_in_GPa": 137, "Young's_modulus_in_GPa": 362}, "notes_on_the_results": {"notes": ["The DFT code strained the relaxed crystal in r²SCANh. Its stresses are corrected for a coarse k-mesh by runs of r²SCAN. r²SCAN has next to no gap there, so that correction is rough. With unscreened exchange a metal's shear constants may be further off.", "Elastic constants in GPa (atoms relaxed under strains of about 2%): C₁₁ = 715, C₁₂ = 148, C₄₄ = 80.2.", "A polycrystal, by Hill's mean: bulk modulus 337 GPa, shear modulus 137 GPa, Young's modulus 362 GPa, Poisson's ratio 0.32. The crystal is so anisotropic that the mean is only a rough guide, since Reuss's and Voigt's bounds put the shear modulus between 112 and 161 GPa.", "With 2,744 k-points on the coarse mesh in place of 2,000, the bulk and shear moduli are 337 and 134 GPa, and single strains' stiffnesses move by up to 6%.", "Held at the hybrid's lattice and not its own, and with its atoms relaxed, r²SCAN gives a bulk modulus of 338 GPa and a shear modulus of 135 GPa."], "on_the_method": {"caveats": ["With 2,744 k-points on the coarse mesh in place of 2,000, the bulk and shear moduli are 337 and 134 GPa, and single strains' stiffnesses move by up to 6%."]}}, "run_times": {"this_calculation": ["r²SCAN relaxation in a fixed cell for the elastic constants (2 atoms, 26×26×26 k-mesh, 1 step): 8 s on 4 vCPUs (Intel Xeon).", "r²SCAN relaxation in a fixed cell for the elastic constants, 2 runs (2 atoms, 26×26×26 k-mesh, 1 step): 5 s each on 16 vCPUs (AMD EPYC).", "r²SCANh relaxation in a fixed cell for the elastic constants, 2 runs (2 atoms, 2,000 k-points, 1 step): 92 s to 2.9 min each on 16 vCPUs.", "r²SCAN single point for the elastic constants, 6 runs (2 atoms): from 2 s (2,000 k-points) to 8 s (26×26×26 k-mesh) on 4 vCPUs, summing to 28 s.", "r²SCANh single point for the elastic constants, 2 runs (2 atoms, 14×14×14 k-mesh): 71 to 85 s each on 16 vCPUs.", "Together these used 2.0 vCPU-hours."]}}